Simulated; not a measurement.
{"step": "Ir(cod)(Cp)* → Ir(cod)* + (Cp)*", "covered_by": "CO*, 9 in the cell, or 5.6 a nm²", "abbreviations": {"cod": "1,5-cyclooctadiene, C8H12", "Cp": "cyclopentadienyl, C5H5"}, "face": "Ir(111)", "about": "Part of a network of reactions for the thermal atomic layer deposition of Ir on itself. The slab was cut from the crystal at rev-vdW-DF2's lattice (a = 3.859 Å), and is 11.1 Å thick, with its lowest 67% of atoms held. In rev-vdW-DF2's tests of this slab with Cl, CO and an adatom, a finer k-mesh than the energies' moved an energy of adsorption by up to 0.02 eV (1.0%), a wider cell (where the site was the same) by 0.05 eV (2.3%), and more held layers by 0.06 eV (2.9%), where the percentages are of those energies' mean size.", "method": "Plane-wave PAW DFT in our DFT code. rev-vdW-DF2 made the structures and vibrations, from starts that learned potentials proposed, and r²SCAN+rVV10, optB88-vdW and RPBE are single points on those structures. optB88-vdW is close kin to rev-vdW-DF2, so their agreement shows little. RPBE has no dispersion, so it binds large fragments too weakly, to the slab and to each other. A star marks what is adsorbed. Energies are electronic, with no zero-point energy unless they say so. PET-MAD ran with D3 dispersion. The slab is Ir150, with its lowest 100 atoms held, in a cell of 1.61 nm² by 32.5 Å, with a dipole correction. Its k-mesh is 2×2 shifted for structures and 3×3 shifted for energies, which are extrapolated from a Gaussian smearing of 0.2 eV. Each energy had a search for lower electronic states. rev-vdW-DF2's also tested for a magnet, and the other methods have spin only where it found one. In a bond or a structure the slab's atoms are marked (s) and the layer's (l), and z is from the slab's highest atom under the layer alone. Atoms count as bonded within 1.22 times the sum of their covalent radii plus 0.1 Å, and hollows of different stacking aren't told apart. Wavenumbers are with the slab held still, so by the reduced mass the stretch of a bond to one of its atoms is too low, by up to about half where that atom is much the lighter. The layer is held still too, so the stretch of a heavy atom's bond to one of its light atoms can be several times too low. The layer's copies are spectators, and whatever the equation names is added to them. Every structure has that same count, which stay whole on the slab but are arranged anew, and its energy is taken against the layer alone, as its own search arranged it, which needn't be the lowest way. What is added can squeeze the spectators into the rest of a small cell, which can cost more than on a wide face at this coverage. Only a metal atom that is added, bare or in a complex, may bond to spectators, and not if one of its ligands is their like. Any other bond to one counts as another species, and so as another step. Whether such a layer would form, or last at a process's temperature, isn't tested here. Each reactant and product is at its lowest found, in a cell of its own with the whole layer. But Ir(cod)(Cp)* was sought by landing the free molecule, so a lower form may lie behind a barrier. A path may pass through such a form, and the values still count from the given one.", "the_layer_alone_in_rev-vdW-DF2": {"copies_by_their_bonds": {"C to 1 Ir": 9}}, "search": "The learned potential PET-MAD began 32 scans, tried tops in 32 further arrangements of the spectators, and refined the lowest. DFT tried 3 of its lowest paths, and a lower one may exist. Moves between sites, of the spectators too, are taken to be faster than the step.", "known_errors": ["Against 15 barriers of small molecules on Ru, Rh, Ir and NiAl, derived from measurements (three are those of functionals that match molecular beams, one of them RPBE), the mean absolute error was 0.41 eV (46% of the mean size) in rev-vdW-DF2, 0.50 (55%) in r²SCAN+rVV10, 0.35 (39%) in optB88-vdW and 0.16 (18%) in RPBE. On average rev-vdW-DF2 put the 7 from the gas 0.56 eV (77%) too low, the 5 splittings on the surface 0.29 eV (31%) too low and the 3 recombinations 0.28 eV (22%) too high. In rev-vdW-DF2, 29 differences between them of over 0.2 eV (0.87 on average) were 58% off, and 86% had the right sign. So rev-vdW-DF2 missed our pass mark (0.2 eV and 25%, with differences under 50% off and 85% right in sign). RPBE met it. Trends between faces are barely tested. No measured case had a halogen, a precursor or a large ligand, or was on Mo or a silicide.", "In all 26 whole reactions that were checked against tabulated enthalpies (of metal halides, carbonyls and RuO₄), all four methods put the way from the gaseous precursor to the film too far uphill, by a mean 1.6 to 1.9 eV a molecule (47% to 57% of the mean size). Their spread doesn't show this error, and how it's shared among the steps is unknown.", "That check is of clean faces. Among spectators only two values were checked, water's binding among O on Ru and CO's barrier to burning among O on Rh (with 0.44 of a layer, against the measured 0.5), and the mean absolute error was 0.18 eV (20% of the mean size) in rev-vdW-DF2, 0.33 (37%) in r²SCAN+rVV10, 0.18 (21%) in optB88-vdW and 0.27 (30%) in RPBE. These are too few for a pass.", "A lower arrangement may exist. A fragment that is no step's reactant has seldom had such a start.", "Of 161 random states and tops on covered faces, a search twice as long from another seed found one lower by over 0.1 eV for 29 (18%), by 1.12 eV at most, and only a higher one for 25. It found one for 1 of the 2 that had none.", "In 14 random cases with no spin in the narrower cells, VASP's r²SCAN+rVV10 gave the saddles' heights over their two ends within 0.008 eV of this program's on average (1.0% of their mean size), and 0.04 eV at worst."], "outcome": "On the lowest proposed path DFT couldn't converge this step's saddle, so the barrier is only an estimate, which may be too high or too low. The top is no stationary point: DFT relaxed it with its reacting coordinates held where PET-MAD's path was highest, and with springs on any other bond within the adsorbate that was about to part. ", "top_above_the_reactants_eV": {"clean": {"optB88-vdW": 1.03, "RPBE": 1.25}}, "top_above_the_free_molecule_eV": {"clean": {"r²SCAN+rVV10": -0.48, "optB88-vdW": -0.26, "RPBE": 1.75}}, "in_rev-vdW-DF2": {"apart": {"Ir(cod)(Cp)*": "C to 1 Ir"}, "at_the_top": {"bonds_to_the_slab_Å": {"C24–Ir(s)": [2.22], "C26–Ir(s)": [2.26], "C28–Ir(s)": [2.17], "C30–Ir(s)": [2.14]}, "own_bonds_Å": {"Ir1–C2": 2.07, "Ir1–C4": 2.06, "C2–C4": 1.45, "C4–C6": 1.52, "C6–C9": 1.55, "Ir1–C12": 2.15, "C9–C12": 1.51, "Ir1–C14": 2.16, "C12–C14": 1.42, "C14–C16": 1.52, "C2–C19": 1.51, "C16–C19": 1.54, "Ir1–C22": 2.08, "C22–H23": 1.15, "C22–C24": 1.48, "C24–C26": 1.43, "C26–C28": 1.48, "C22–C30": 1.51, "C28–C30": 1.51}, "bader_charge_e": 0.26, "bader_charges_e": {"Ir1": 0.47, "C2": -0.04, "C4": -0.04, "C6": 0.05, "C9": 0.05, "C12": -0.09, "C14": -0.1, "C16": 0.05, "C19": 0.05, "C22": -0.17, "C24": -0.11, "C26": -0.08, "C28": -0.08, "C30": -0.09}, "work_function_eV": {"the_layer_alone": 6.1, "with_it": 4.76}, "to_the_nearest_spectators_Å": ["H31–C(l) 2.40", "H25–C(l) 2.53", "H11–O(l) 2.58"], "structure_Å": "Ir1 0.00 0.00 4.28; C2 1.81 0.61 5.07; H3 2.66 0.41 4.40; C4 0.98 1.76 4.74; H5 1.24 2.30 3.82; C6 0.28 2.61 5.79; H7 0.21 3.64 5.41; H8 0.90 2.65 6.69; C9 -1.14 2.09 6.13; H10 -1.39 2.33 7.18; H11 -1.87 2.62 5.50; C12 -1.31 0.61 5.87; H13 -2.33 0.30 5.59; C14 -0.43 -0.39 6.36; H15 -0.83 -1.41 6.43; C16 0.74 -0.06 7.27; H17 0.87 -0.86 8.01; H18 0.52 0.85 7.84; C19 2.05 0.11 6.47; H20 2.56 -0.87 6.39; H21 2.75 0.78 7.00; C22 0.67 -0.29 2.34; H23 -0.06 0.49 1.92; C24 0.30 -1.70 2.07; H25 -0.66 -2.12 2.41; C26 1.49 -2.48 1.94; H27 1.58 -3.53 2.23; C28 2.67 -1.59 1.86; H29 3.52 -1.81 2.53; C30 2.10 -0.19 1.89; H31 2.72 0.56 2.38; Ir(s) 0.58 -2.11 -0.09; Ir(s) 3.35 -2.02 -0.15; Ir(s) 1.99 0.30 -0.19; C(l) 3.65 2.70 1.80; C(l) -1.07 -4.54 1.79; O(l) -1.87 3.11 2.97"}}, "notes": ["On the clean face, the saddle's mode hardly changes the reacting Ir–C distance, so it's mainly another motion, such as a turn, a slide or an approach to the slab.", "In RPBE the reactant lies above the free molecule at this structure, so barriers and rates from that state mean little there."], "doubts": ["The barrier to getting through the layer from the gas has no estimate here, and may be what limits this step."], "notes_on_the_results": {"doubts": ["Another path has a saddle in rev-vdW-DF2, at +1.16 eV from this top."]}, "run_times": ["a search for a fragment's layers with the learned potential PET-MAD (212 atoms): 5,103 s on 16 vCPUs (AMD EPYC).", "anneals by molecular dynamics, and relaxations with a learned potential, and not DFT (168 atoms): 141 s on one shared H100.", "relaxations with a learned potential, and not DFT (168 atoms): 1 s on one shared H100.", "rev-vdW-DF2 relaxation of a slab in our DFT code, 4 runs (168 atoms): 200 to 463 s each on 16 vCPUs (AMD EPYC, Intel Xeon).", "a run of our DFT code that needed more memory, 3 runs (168 to 199 atoms): 357 to 629 s each on 16 vCPUs (Intel Xeon).", "rev-vdW-DF2 single point on a slab in our DFT code, with a search for lower electronic states, 2 runs (168 atoms): 722 to 909 s each on 32 vCPUs (AMD EPYC, Intel Xeon).", "a search for a fragment's poses with the learned potential PET-MAD (181 atoms): 1,373 s on 16 vCPUs (AMD EPYC).", "a search for a step's saddles with the learned potential PET-MAD, 2 runs (181 to 199 atoms): 4,639 to 8,109 s each on 16 vCPUs (AMD EPYC, Intel Xeon).", "a search for a fragment's poses among spectators with the learned potential PET-MAD (199 atoms): 679 s on 16 vCPUs (AMD EPYC).", "rev-vdW-DF2 search for a saddle and its ends in our DFT code, with the learned potential PET-MAD choosing the steps (199 atoms): 16,480 s on 16 vCPUs (Intel Xeon).", "r²SCAN+rVV10 single point on a slab in our DFT code, with a search for lower electronic states, 2 runs (168 to 199 atoms): 895 to 3,128 s each on 16 vCPUs (AMD EPYC, Intel Xeon).", "optB88-vdW single point on a slab in our DFT code, with a search for lower electronic states, 2 runs (168 to 199 atoms): 353 to 558 s each on 16 vCPUs (Intel Xeon).", "RPBE single point on a slab in our DFT code, with a search for lower electronic states, 2 runs (168 to 199 atoms): 244 to 290 s each on 16 vCPUs (AMD EPYC, Intel Xeon).", "rev-vdW-DF2 single point on a slab in our DFT code, with a search for lower electronic states (168 atoms): 229 s on 16 vCPUs (Intel Xeon).", "a run of our DFT code that needed more memory (199 atoms): 924 s on 32 vCPUs (AMD EPYC).", "rev-vdW-DF2 single point on a slab in our DFT code, with a search for lower electronic states (199 atoms): 742 s on 60 vCPUs (AMD EPYC).", "rev-vdW-DF2 force constants of an adsorbate by finite differences in our DFT code, 6 runs (199 atoms): 2,681 to 9,526 s each on 16 vCPUs (Intel Xeon)."]}